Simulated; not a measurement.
{"formula": "ScIr2", "space_group": "Fd-3m", "property": "relaxed structure and ground state", "method": {"name": "optB86b-vdW", "program": "VASP 6.6.1", "in_general": "The crystal is relaxed with density functional theory in VASP, a plane-wave PAW code, using optB86b-vdW, a nonlocal van der Waals functional, with spin. DFT starts from a learned potential's guess (PET-MAD or PET-OMat) where that lies near the starting structure, and from the starting structure too where the guess goes far. A few collinear magnetic orders are tried wherever a moment survives, and the relaxation keeps the starting symmetry unless such an order lowers it. All this is at 0 K, for perfectly ordered crystals, without zero-point energy, spin–orbit coupling or a Hubbard U. VASP gives the energies, forces and stresses, and our own optimiser moves the atoms and the cell, with the stress corrected for the finite cutoff."}, "structure": {"origin_choice": 2, "cell": {"a": 7.362}, "sites": [["Sc", "8a", 0.125, 0.125, 0.125], ["Ir", "16d", 0.5, 0.5, 0.5]], "relaxed_in": "optB86b-vdW", "starting_structure": "a measured one from the Crystallography Open Database", "before_relaxation": {"space_group": "Fd-3m", "origin_choice": 2, "cell": {"a": 7.348}, "sites": [["Sc", "8a", 0.125, 0.125, 0.125], ["Ir", "16d", 0.5, 0.5, 0.5]]}}, "values": {"volume_Å3_per_atom": 16.63, "density_g_per_cm3": 14.29, "formation_energy_eV_per_atom": -0.745, "band_gap_eV": 0.0, "magnetic_order": "none"}, "measured": ["Measured at an unlisted temperature: a = 7.348 Å (Compton and Matthias, Acta Crystallographica 12, 651, 1959; COD 2310175). The relaxed volume is 0.6% larger."], "notes_on_the_results": {"notes": ["Relaxed ScIr₂: space group Fd-3m, 6 atoms in the primitive cell, 16.63 Å³ per atom, 14.29 g/cm³", "Neighbours: Sc has 12 Ir at 3.05 Å and 4 Sc at 3.19 Å. Ir has 6 Ir at 2.60 Å and 6 Sc at 3.05 Å [icosahedron].", "Formation energy: −0.745 eV per atom, from hcp Sc (space group P6_3/mmc) and fcc Ir (space group Fm-3m).", "Magnetism: no moments. No lower state came from starting with parallel or opposed spins.", "Band gap (optB86b-vdW): none, so it is a metal. The density of states at the Fermi level, averaged over about 0.1 eV, is 0.62 per eV per atom."]}, "run_times": {"this_calculation": ["VASP, optB86b-vdW single point, 9 runs: from 18 s (6 atoms, 6×6×6 k-mesh, light settings) to 3.4 min (12 atoms, 108 k-points, spin-polarised, light settings) on 16 vCPUs, summing to 9.3 min.", "The learned potential PET-OMat, finite-difference Hessian to precondition DFT's relaxation (6 atoms): 12 s on 4 vCPUs (AMD EPYC).", "VASP, optB86b-vdW relaxation (6 atoms, 6×6×6 k-mesh, 3 steps): 91 s on 16 vCPUs (AMD EPYC).", "VASP, optB86b-vdW single point with band energies (6 atoms, 432 k-points, bands at 51 k-points): 75 s on 16 vCPUs (AMD EPYC).", "Together these used 3.2 vCPU-hours."]}}